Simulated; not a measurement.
{"title": "Selective deposition: binding and first reactions of aniline on amorphous SiO₂ with 4.1 F per nm²", "notation": "A star marks what is bound to the surface.", "series": [{"series": "Selective deposition: aniline on each surface", "what_changes": "the surface"}, {"series": "Selective deposition: each inhibitor on amorphous SiO₂ with 4.1 F per nm²", "what_changes": "the inhibitor"}], "method": {"slab": "The slab was cut from a glass that the learned potential PET-MAD-S 1.6 quenched from the melt, and that r²SCAN+rVV10 relaxed to zero stress. Its lower part is held, and the cut bonds there are capped with H or OH. That potential chose which silanols to condense, and annealed the top, and r²SCAN+rVV10 then chose among several forms. F took the place of every silanol's OH, and one Si bears two. For this record DFT relaxed all but the 34 held atoms of the slab's 95 (Si₂₉H₆O₅₄F₆), in a periodic cell of 12.05 by 12.04 Å at 91° (1.45 nm²) that is 30 Å high.", "dft": "Plane-wave PAW DFT, with a cutoff of 570 eV (around which the plane waves fade out), the Γ point alone, Gaussian smearing of 0.01 eV and a dipole correction. Each gas is one molecule in a box, at the same cutoff. Structures were converged on r²SCAN+rVV10's own forces, to 0.03 eV/Å unless a doubt says otherwise, by our optimiser, in which a learned potential only chooses the next point. Each energy is then a single point with a search for lower electronic states, magnetic ones included. The values in HSE06-D3(BJ), optB88-vdW, rev-vdW-DF2 and ωB97M-V are such single points on r²SCAN+rVV10's structures, and not those methods' own minima or saddles.", "search_for_poses": "Poses of the whole molecule were proposed by the learned potential PET-MAD-S 1.6.0 and another learned potential, from 240 starts and by brief heating. DFT relaxed 6 of the lowest. The bound state is the lowest that stayed whole, of those and of the reactions' own starts, and a lower one may exist.", "search_for_reactions": "The sorts of reaction were chosen by rule, from the molecule's groups and the face's sites. Each was searched with the potential PET-MAD (PET-MAD-S 1.6, learned from r²SCAN without spin), with D3(BJ) added, from many docked starts at a few sites of each kind and from the lowest poses, by climbing from half-made bonds and by driving them. A second search with a learned potential proposed further paths. DFT followed the likeliest paths of the likeliest sorts, going by their tops and by how firmly their products are held. A product is its own path's, and a lower one may lie at another site. A saddle has a negative curvature in DFT, and was followed down on both sides. No barrier was searched for between the gas, the bound state and a path's own start. A lower path, or another reaction altogether, may exist.", "warnings": "The optimiser's points go through the program's interface for dynamics, which can warn of a trajectory's energy whenever the search jumps to an unrelated structure. A real change of electronic state at a given structure shows against its single point, and is then listed as a doubt.", "states": "All of these are r²SCAN+rVV10's, unless a key names another method. An atom's number is its place in the cell, and a bonded neighbour is any atom within about 1.3 times the sum of the covalent radii, which at a saddle can be a mere contact. Energies count from the surface before the step, with any arriving gas far away. An imaginary wavenumber is from DFT's curvature along a direction that the optimiser's model gave, so its size is a lower limit. A slab's gap and edges are those of the whole thin slab at its k-points, surface states and underside included, so they aren't the material's own. Where a molecule has no bound empty level, its LUMO is a state of its box. The dipole is the whole cell's, and is positive where its positive end is on top. Lists of vibrations hold the other atoms still, and so can give a smaller imaginary one. Positions are those of the molecule and the atoms that hold it, with the vacuum along +z."}, "known_errors": ["This method's transition states missed our check against measurements: r²SCAN+rVV10 put 18 of 19, mostly of small molecules on silicon and metals, lower against the gas than experiments do, and was off by 0.38 eV on average (76% of their mean size, or 3.7 decades in a rate at 250 °C), and rev-vdW-DF2 by 0.30 eV (59%). A second check judged r²SCAN+rVV10's mean errors by pass marks that we fixed beforehand. Its measurements are mostly of small molecules, and its desorptions mostly of weakly bound ones, near 200 K. The 55 free-energy barriers to desorption from metals were 22% off, mostly too high, which passes, but is no better than guessing one value for all (rev-vdW-DF2 was 30% off, mostly too low, and misses). Without Au and Ag r²SCAN+rVV10's error is 32%, which would miss. The 31 on bare oxides and graphite were 18% off, which passes (rev-vdW-DF2 was 29% off, and misses). The 20 prefactors of desorption were 1.5 decades off, mostly too high, which only just passes, but is no better than guessing one value for all. The 16 free-energy barriers to a first reaction on metals were 26% off, mostly too low, which misses (rev-vdW-DF2 was 26% off, mostly too low, and misses). The 14 free-energy barriers to a layer's decomposition on metals were 51% off, mostly too high, which misses, and is no better than guessing one value for all (rev-vdW-DF2 was 50% off, and misses). The worst was four times too high, in a perfect layer that left its fragments no free site, and 3 more layers gave no value. The 10 chances that a precursor reacts at a collision were 4.2 decades off, too high in 8, which misses, and is no better than guessing one value for all (rev-vdW-DF2 was 4.0 decades off, too high in 8, and misses). About half of those references are our estimates from the dose that saturates a face, whereas the calculation is for its best site. The 12 chances that H₂ or CH₄ reacts at a collision with a metal were 1.6 decades off, too high in 12, which passes (rev-vdW-DF2 was 1.0 decades off, too high in 10, and passes). The 43 full layers' densities were 27% off, which misses. On metals the outcome was right for 42 of 43 molecules that react on heating, and 18 of 27 that leave whole, which misses. Another 5 of its slowest cases hadn't ended. No rate was checked for a precursor of Mo, Ru or Hf, on a native oxide, or for any precursor on a layer.", "In r²SCAN+rVV10, 39 bound states moved by 0.02 eV on average (1% of the binding), and by 0.2 eV at most. The tops of 34 fastest reactions moved by 0.11 eV (11% of the barrier): four were lower by 0.1 to 0.5 eV, and three were higher, the worst by 0.8 and 1.2 eV. Once a slower reaction's top fell by 0.5 eV, which made it the fastest. Both searches share their potentials and their rules for sites, so they can miss the same path.", "Outside the rates, energies are electronic ones, extrapolated to no smearing, with no zero-point, thermal or entropy terms and no spin–orbit coupling. They hold for this slab and coverage, and the slab's size wasn't varied for this case.", "The face is one ideal slab, without steps, defects or impurities other than any that its description names, and it carries one such molecule in each cell.", "These are calculated steps on ideal slabs, and no forecast of whether or where a film grows, even where the methods agree. A rule that we built on such steps called 22 of 50 published cases of selective deposition rightly (44%), where always saying “no selectivity” gets 25.", "The fluorinated SiO₂ slab isn't in its lowest form. The values here count from the slab as it was prepared, unless they say otherwise."], "binding": {"value": {"quantity": "adsorption energy, which is negative where it binds. With its sign turned it's the barrier to desorption, if none lies in the way of adsorption", "eV": {"r²SCAN+rVV10": -0.7, "HSE06-D3(BJ)": -0.79, "optB88-vdW": -0.88, "rev-vdW-DF2": -0.59, "ωB97M-V": -0.77}, "agreement": "The slab's 5 methods with dispersion agree on the sign, and span 0.29 eV, or 41% of r²SCAN+rVV10's value."}, "relaxed_poses_above_the_lowest_in_r²SCAN+rVV10_eV": "0.00, 0.02, 0.06, 0.07, 0.08, 0.10. These are the relaxations' own energies, before any search for a lower magnetic state.", "held_by": "no bond or hydrogen bond, going by distances", "shortest_distances_Å": {"its H to the face's F": 2.26}, "states": {"the surface alone": {"bonded_neighbours_Å": {"O63": "Si48 1.62, Si74 1.63", "F92": "Si72 1.56"}, "bader_charges_e": {"O63": -1.67, "F92": -0.85}, "gap_eV": {"r²SCAN+rVV10": 6.5, "HSE06-D3(BJ)": 7.66}, "band_edges_from_the_vacuum_eV": {"r²SCAN+rVV10": {"highest_filled": -8.84, "lowest_empty": -2.34}, "HSE06-D3(BJ)": {"highest_filled": -9.82, "lowest_empty": -2.16}}, "dipole_e_Å": -0.89}, "the free molecule": {"bonded_neighbours_Å": {"N96": "H103 1.01, H104 1.01, C97 1.39", "H103": "N96 1.01", "H106": "C99 1.08"}, "bader_charges_e": {"N96": -1.15, "H103": 0.39, "H106": 0.01}, "homo_lumo_gap_eV": {"r²SCAN+rVV10": 4.29, "HSE06-D3(BJ)": 5.05}}, "the bound molecule": {"bonded_neighbours_Å": {"O63": "Si48 1.62, Si74 1.63", "F92": "Si72 1.57", "N96": "H103 1.01, H104 1.01, C97 1.40", "H103": "N96 1.01", "H106": "C99 1.08"}, "bader_charges_e": {"O63": -1.67, "F92": -0.86, "N96": -1.14, "H103": 0.4, "H106": 0.01, "sum over the atoms from the gas": 0.04}, "gap_eV": {"r²SCAN+rVV10": 3.32, "HSE06-D3(BJ)": 3.96}, "dipole_e_Å": -0.71}}, "vibrations": {"method": "r²SCAN+rVV10, harmonic, with imaginary wavenumbers written as negative", "moving_atoms": "C6H7N", "zero_point_energy_less_the_reactants_eV": 0.03, "wavenumbers_per_cm": [3632, 3536, 3184, 3171, 3163, 3150, 3135, 1657, 1637, 1622, 1525, 1496, 1378, 1361, 1297, 1196, 1173, 1141, 1072, 1050, 1015, 993, 975, 889, 837, 833, 772, 713, 676, 634, 537, 515, 426, 393, 311, 246, 118, 110, 75, 62, 43, 32]}, "positions_Å": "Si48 7.62 2.44 11.97; O63 7.11 2.81 13.47; Si72 8.56 5.70 14.51; Si74 7.37 1.94 14.82; F92 7.41 5.82 15.56; N96 4.59 7.02 15.27; C97 4.08 5.72 15.28; C98 4.59 4.75 14.41; C99 4.07 3.47 14.41; C100 3.02 3.12 15.25; C101 2.49 4.08 16.10; C102 3.00 5.37 16.11; H103 5.58 7.06 15.09; H104 4.36 7.55 16.10; H105 5.40 5.01 13.74; H106 4.48 2.73 13.72; H107 2.62 2.11 15.24; H108 1.66 3.84 16.75; H109 2.59 6.11 16.79"}, "reactions": [{"sort": "condensation of its N–H with the face's F", "equation": "F* + aniline → NHPh* + HF", "reacting_bonds": {"where_the_path's_search_began": "in place of a F atom bonded to one Si", "bonds_to_form": ["H104–F95", "N96–Si79"], "bonds_to_break": ["F95–Si79", "H104–N96"]}, "outcome": "Two saddles were found on the path. The product has a lower form, which a learned potential found and DFT relaxed, and the way to it wasn't calculated.", "values": [{"quantity": "barrier, from the bound molecule to the highest saddle", "eV": {"r²SCAN+rVV10": 1.42, "HSE06-D3(BJ)": 1.5, "optB88-vdW": 1.54, "rev-vdW-DF2": 1.35, "ωB97M-V": 1.51}, "agreement": "The slab's 5 methods with dispersion span 0.19 eV, or 13% of r²SCAN+rVV10's value."}, {"quantity": "energy of the highest saddle, from the reactants apart", "eV": {"r²SCAN+rVV10": 0.71, "HSE06-D3(BJ)": 0.71, "optB88-vdW": 0.66, "rev-vdW-DF2": 0.76, "ωB97M-V": 0.73}, "agreement": "The slab's 5 methods with dispersion agree on the sign, and span 0.10 eV, or 14% of r²SCAN+rVV10's value."}, {"quantity": "reaction energy with all the products on the surface, from the reactants apart", "eV": {"r²SCAN+rVV10": 0.41, "HSE06-D3(BJ)": 0.3, "optB88-vdW": 0.29, "rev-vdW-DF2": 0.39, "ωB97M-V": 0.36}, "agreement": "The slab's 5 methods with dispersion agree on the sign, and span 0.12 eV, or 29% of r²SCAN+rVV10's value."}, {"quantity": "reaction energy with the by-product in the gas, from the reactants apart", "eV": {"r²SCAN+rVV10": 0.78, "HSE06-D3(BJ)": 0.61, "optB88-vdW": 0.66, "rev-vdW-DF2": 0.71, "ωB97M-V": 0.67}, "agreement": "The slab's 5 methods with dispersion agree on the sign, and span 0.17 eV, or 22% of r²SCAN+rVV10's value."}, {"quantity": "the same, with the product in its settled form", "eV": {"r²SCAN+rVV10": 0.66, "HSE06-D3(BJ)": 0.43, "optB88-vdW": 0.45, "rev-vdW-DF2": 0.59, "ωB97M-V": 0.5}, "agreement": "The slab's 5 methods with dispersion agree on the sign, and span 0.23 eV, or 35% of r²SCAN+rVV10's value."}, {"quantity": "desorption energy of the by-product, which includes the surface's relaxation afterwards, with no barrier searched for", "eV": {"r²SCAN+rVV10": 0.37, "HSE06-D3(BJ)": 0.31, "optB88-vdW": 0.37, "rev-vdW-DF2": 0.32, "ωB97M-V": 0.32}, "agreement": "The slab's 5 methods with dispersion agree on the sign, and span 0.06 eV, or 16% of r²SCAN+rVV10's value."}], "states": [{"state": "the path's start", "is": "a minimum", "energy_eV": -0.47, "lengths_Å": {"H104–F95": 2.96, "N96–Si79": 2.88, "F95–Si79": 1.58, "H104–N96": 1.01}, "bonded_neighbours_Å": {"Si79": "F95 1.58, O70 1.61, O80 1.63, O68 1.66", "F95": "Si79 1.58", "N96": "H104 1.01, H103 1.01, C97 1.40", "H104": "N96 1.01"}, "bader_charges_e": {"Si79": 3.36, "F95": -0.87, "N96": -1.14, "H104": 0.39, "sum over the atoms from the gas": 0.05}, "gap_eV": {"r²SCAN+rVV10": 3.5, "HSE06-D3(BJ)": 4.15}, "dipole_e_Å": -0.57}, {"state": "saddle 1", "is": "a saddle", "energy_eV": 0.68, "lengths_Å": {"H104–F95": 2.01, "N96–Si79": 1.9, "F95–Si79": 2.12, "H104–N96": 1.02}, "angles_deg": {"Si79–F95–H104": 70, "N96–H104–F95": 99, "F95–Si79–N96": 73, "H104–N96–Si79": 104}, "imaginary_wavenumber_per_cm": 143, "bonded_neighbours_Å": {"Si79": "O68 1.63, O80 1.63, O70 1.64, N96 1.90, F95 2.12", "F95": "Si62 1.88, Si79 2.12", "N96": "H104 1.02, H103 1.02, C97 1.47, Si79 1.90", "H104": "N96 1.02"}, "bader_charges_e": {"Si79": 3.29, "F95": -0.87, "N96": -1.33, "H104": 0.47}, "gap_eV": {"r²SCAN+rVV10": 5.14, "HSE06-D3(BJ)": 6.13}, "dipole_e_Å": 0.35, "other_bonds_since_the_reactants": "Si62–F95 formed"}, {"state": "intermediate 1", "is": "a minimum", "energy_eV": 0.33, "lengths_Å": {"H104–F95": 2.18, "N96–Si79": 1.86, "F95–Si79": 2.99, "H104–N96": 1.03}, "other_bonds_since_the_reactants": "Si62–F95 formed"}, {"state": "saddle 2", "is": "a saddle", "energy_eV": 0.71, "lengths_Å": {"H104–F95": 1.16, "N96–Si79": 1.78, "F95–Si79": 2.88, "H104–N96": 1.26}, "angles_deg": {"Si79–F95–H104": 47, "N96–H104–F95": 162, "F95–Si79–N96": 56, "H104–N96–Si79": 94}, "imaginary_wavenumber_per_cm": 349, "bonded_neighbours_Å": {"Si79": "O70 1.61, O68 1.62, O80 1.62, N96 1.78", "F95": "H104 1.16, Si62 2.11", "N96": "H103 1.02, H104 1.26, C97 1.45, Si79 1.78", "H104": "F95 1.16, N96 1.26"}, "bader_charges_e": {"Si79": 3.31, "F95": -0.79, "N96": -1.51, "H104": 0.62}, "gap_eV": {"r²SCAN+rVV10": 5.14, "HSE06-D3(BJ)": 5.85}, "dipole_e_Å": -0.07, "other_bonds_since_the_reactants": "Si62–F95 formed"}, {"state": "the path's end", "is": "a minimum", "energy_eV": 0.41, "lengths_Å": {"H104–F95": 0.96, "N96–Si79": 1.73, "F95–Si79": 3.42, "H104–N96": 1.7}, "bonded_neighbours_Å": {"Si79": "O70 1.62, O80 1.63, O68 1.64, N96 1.73", "F95": "H104 0.96", "N96": "H103 1.02, C97 1.43, Si79 1.73", "H104": "F95 0.96"}, "bader_charges_e": {"Si79": 3.31, "F95": -0.77, "N96": -1.56, "H104": 0.7}, "gap_eV": {"r²SCAN+rVV10": 4.18, "HSE06-D3(BJ)": 4.85}, "dipole_e_Å": -0.62}, {"state": "the surface after the step", "is": "a minimum", "lengths_Å": {"N96–Si79": 1.7}, "bonded_neighbours_Å": {"Si79": "O70 1.63, O80 1.64, O68 1.65, N96 1.70", "N96": "H103 1.01, C97 1.41, Si79 1.70"}, "bader_charges_e": {"Si79": 3.31, "N96": -1.61}, "gap_eV": {"r²SCAN+rVV10": 3.52, "HSE06-D3(BJ)": 4.17}, "band_edges_from_the_vacuum_eV": {"r²SCAN+rVV10": {"highest_filled": -5.68, "lowest_empty": -2.16}, "HSE06-D3(BJ)": {"highest_filled": -6.14, "lowest_empty": -1.97}}, "dipole_e_Å": -0.74}, {"state": "the leaving gas", "is": "a molecule of HF", "lengths_Å": {"H104–F95": 0.92}, "bonded_neighbours_Å": {"F95": "H104 0.92", "H104": "F95 0.92"}, "bader_charges_e": {"F95": -0.72, "H104": 0.72}, "homo_lumo_gap_eV": {"r²SCAN+rVV10": 9.73, "HSE06-D3(BJ)": 10.74}}, {"state": "the settled product", "bonded_neighbours_Å": {"Si79": "O70 1.62, O80 1.64, O68 1.66, N96 1.70", "N96": "H103 1.01, C97 1.42, Si79 1.70"}, "bader_charges_e": {"Si79": 3.31, "N96": -1.59}, "gap_eV": {"r²SCAN+rVV10": 3.81, "HSE06-D3(BJ)": 4.48}, "dipole_e_Å": -0.8}], "vibrations_at_its_top": {"method": "r²SCAN+rVV10, harmonic, with imaginary wavenumbers written as negative", "moving_atoms": "C6H7FNOSi2", "zero_point_energy_less_the_reactants_eV": -0.05, "wavenumbers_per_cm": [3456, 3193, 3185, 3177, 3167, 3151, 1644, 1638, 1564, 1527, 1501, 1467, 1379, 1369, 1258, 1239, 1201, 1185, 1107, 1051, 1036, 1009, 1004, 985, 928, 921, 881, 854, 845, 785, 743, 717, 714, 685, 666, 638, 616, 611, 540, 525, 499, 416, 399, 377, 332, 311, 226, 195, 152, 114, 43, 23, 21, -302]}, "positions_Å": {"saddle 2": "Si62 13.40 6.07 12.93; O68 11.81 6.08 13.41; O70 9.74 6.77 14.92; Si79 11.34 6.54 14.89; O80 12.17 7.81 15.44; F95 13.89 5.23 14.80; N96 11.77 5.14 15.91; C97 11.62 5.25 17.34; C98 12.55 5.98 18.08; C99 12.38 6.09 19.45; C100 11.31 5.47 20.09; C101 10.39 4.74 19.34; C102 10.54 4.63 17.97; H103 11.30 4.31 15.57; H104 12.95 5.07 15.46; H105 13.38 6.44 17.57; H106 13.11 6.65 20.03; H107 11.19 5.56 21.16; H108 9.56 4.25 19.83; H109 9.82 4.06 17.38", "the surface after the step": "O68 11.72 6.08 13.34; O70 9.71 6.74 14.90; Si79 11.31 6.44 14.89; O80 12.09 7.81 15.37; N96 11.74 5.12 15.85; C97 11.39 4.93 17.20; C98 11.05 6.03 18.01; C99 10.69 5.83 19.33; C100 10.67 4.56 19.88; C101 11.01 3.47 19.08; C102 11.37 3.65 17.75; H103 11.96 4.25 15.38; H105 11.09 7.03 17.60; H106 10.42 6.69 19.94; H107 10.39 4.41 20.91; H108 11.00 2.47 19.49; H109 11.62 2.80 17.14"}}, {"sort": "scission of its N–H bond", "equation": "aniline → NHPh* + H*, by N–H scission, opening one of the face's Si–O bonds", "reacting_bonds": {"where_the_path's_search_began": "with the molecule's H brought to an O atom bonded to two Si, and its N to a Si atom bonded to one F and three O, across the bond between those", "bonds_to_form": ["H103–O80", "N96–Si79"], "bonds_to_break": ["N96–H103", "O80–Si79"]}, "outcome": "One saddle was found on the path.", "values": [{"quantity": "barrier, from the bound molecule to the highest saddle", "eV": {"r²SCAN+rVV10": 1.41, "HSE06-D3(BJ)": 1.38, "optB88-vdW": 1.33, "rev-vdW-DF2": 1.24, "ωB97M-V": 1.43}, "agreement": "The slab's 5 methods with dispersion span 0.19 eV, or 13% of r²SCAN+rVV10's value."}, {"quantity": "energy of the highest saddle, from the reactants apart", "eV": {"r²SCAN+rVV10": 0.71, "HSE06-D3(BJ)": 0.6, "optB88-vdW": 0.45, "rev-vdW-DF2": 0.65, "ωB97M-V": 0.66}, "agreement": "The slab's 5 methods with dispersion agree on the sign, and span 0.26 eV, or 37% of r²SCAN+rVV10's value."}, {"quantity": "reaction energy with all the products on the surface, from the reactants apart", "eV": {"r²SCAN+rVV10": -0.24, "HSE06-D3(BJ)": -0.38, "optB88-vdW": -0.43, "rev-vdW-DF2": -0.21, "ωB97M-V": -0.33}, "agreement": "The slab's 5 methods with dispersion agree on the sign, and span 0.22 eV, or 92% of r²SCAN+rVV10's value."}], "states": [{"state": "the saddle", "is": "a saddle", "energy_eV": 0.71, "lengths_Å": {"H103–O80": 1.48, "N96–Si79": 1.84, "N96–H103": 1.1, "O80–Si79": 2.42}, "angles_deg": {"N96–H103–O80": 137, "Si79–O80–H103": 63, "H103–N96–Si79": 93, "O80–Si79–N96": 67}, "imaginary_wavenumber_per_cm": 269, "bonded_neighbours_Å": {"Si79": "O70 1.61, O68 1.61, F95 1.61, N96 1.84", "O80": "Si75 1.57", "N96": "H104 1.02, H103 1.10, C97 1.47, Si79 1.84", "H103": "N96 1.10"}, "bader_charges_e": {"Si79": 3.31, "O80": -1.57, "N96": -1.46, "H103": 0.56, "sum over the atoms from the gas": 0.04}, "gap_eV": {"r²SCAN+rVV10": 5.29, "HSE06-D3(BJ)": 6.0}, "dipole_e_Å": -0.37}, {"state": "the path's end", "is": "a minimum", "energy_eV": -0.24, "lengths_Å": {"H103–O80": 0.98, "N96–Si79": 1.7, "N96–H103": 1.94, "O80–Si79": 3.49}, "bonded_neighbours_Å": {"Si79": "F95 1.59, O70 1.61, O68 1.62, N96 1.70", "O80": "H103 0.98, Si75 1.60", "N96": "H104 1.01, C97 1.44, Si79 1.70", "H103": "O80 0.98"}, "bader_charges_e": {"Si79": 3.33, "O80": -1.47, "N96": -1.61, "H103": 0.62, "sum over the atoms from the gas": -0.11}, "gap_eV": {"r²SCAN+rVV10": 4.67, "HSE06-D3(BJ)": 5.32}, "dipole_e_Å": -0.59}]}], "rates": {"about": "Rates are by transition-state theory, from each named method's energies on r²SCAN+rVV10's structures, with a value for each temperature. The spread is the range of the methods' logarithms. rev-vdW-DF2 and optB88-vdW are close kin, so their agreement shows little. Gases are ideal, with their translation, rigid rotation, symmetry number and spin. Calculated vibrations are r²SCAN+rVV10's harmonic ones, of the whole molecule and of the surface's light atoms that it engages. A small imaginary one counts as real, and any under 50 cm⁻¹ is raised to that. Estimated vibrations come from a rule of ours, which turns a gas's rigid motions into soft vibrations and is fitted to calculated ones, so their prefactors are only typical ones. On 919 calculated states, most of them outside that fit, it misses the free energy's thermal part by 12% on average (about 13-fold in a rate at 280 °C), and by far more with bulky ligands, so it's shifted to match a like calculated state where there is one. Every site is taken to cover 0.2 nm², to match the calculated one, to ignore its neighbours and to trap each molecule that strikes it while it's empty. Desorption follows from that by detailed balance. “At once” marks a constant over kT/h, about 10¹³ s⁻¹, where this theory fails and no spread is given. A reaction's rate is how fast an unreacted site is converted for good, if that were its only reaction. A product can fall back until its by-product leaves, or until a further step uses it up, which is assumed to take a second. Only the time that a site spends unreacted is counted, so a rate can exceed that step's. The rate includes the wait for a molecule, so it can't exceed the collisions, and methods that all reach that limit may still differ on the barrier. Tunnelling, other conformers and a weakly bound molecule's free gliding are left out, so the spread isn't the whole error. These are single steps on an ideal face, and not rates of growth.", "celsius": [150, 250, 350, 450], "gas_pressure_Pa": 10, "log10_collisions_with_a_site_per_second": [4.4, 4.4, 4.3, 4.3], "the_whole_molecule": {"vibrations": "calculated", "entropy_of_adsorption_J_per_mol_K_at_250_C_and_1_bar": -169, "desorption": {"log10_prefactor_per_second_at_250_C": 17.0, "arrhenius_activation_energy_eV_at_250_C": {"r²SCAN+rVV10": 0.59, "rev-vdW-DF2": 0.48, "optB88-vdW": 0.77, "HSE06-D3(BJ)": 0.67, "ωB97M-V": 0.66}, "log10_rate_constant_per_second": {"r²SCAN+rVV10": [10.0, 11.3, 12.2, 12.8], "rev-vdW-DF2": [11.3, 12.4, "at once", "at once"], "optB88-vdW": [7.8, 9.6, 10.8, 11.6], "HSE06-D3(BJ)": [9.0, 10.5, 11.5, 12.3], "ωB97M-V": [9.1, 10.6, 11.6, 12.3], "spread": [3.5, 2.8, null, null]}}, "log10_share_of_sites_taken_if_it_did_not_react": {"r²SCAN+rVV10": [-5.5, -6.9, -7.9, -8.5], "rev-vdW-DF2": [-6.9, -8.0, -8.8, -9.3], "optB88-vdW": [-3.4, -5.2, -6.4, -7.3], "HSE06-D3(BJ)": [-4.5, -6.1, -7.2, -8.0], "ωB97M-V": [-4.7, -6.3, -7.3, -8.0], "spread": [3.5, 2.8, 2.4, 2.0]}}, "reactions": [{"equation": "F* + aniline → NHPh* + HF", "vibrations": "calculated", "over_its_transition_state_from_the_bound_molecule": {"log10_prefactor_per_second_at_250_C": 11.7, "arrhenius_activation_energy_eV_at_250_C": {"r²SCAN+rVV10": 1.31, "rev-vdW-DF2": 1.24, "optB88-vdW": 1.43, "HSE06-D3(BJ)": 1.4, "ωB97M-V": 1.4}, "log10_rate_constant_per_second": {"r²SCAN+rVV10": [-3.9, -0.9, 1.1, 2.6], "rev-vdW-DF2": [-3.1, -0.2, 1.7, 3.1], "optB88-vdW": [-5.3, -2.1, 0.1, 1.7], "HSE06-D3(BJ)": [-4.9, -1.7, 0.4, 2.0], "ωB97M-V": [-5.0, -1.8, 0.4, 2.0], "spread": [2.2, 1.9, 1.6, 1.4]}}, "log10_reverse_rate_constant_per_second": {"r²SCAN+rVV10": [8.5, 9.1, 9.4, 9.7], "rev-vdW-DF2": [7.8, 8.5, 8.9, 9.3], "optB88-vdW": [7.8, 8.5, 8.9, 9.2], "HSE06-D3(BJ)": [7.2, 8.0, 8.5, 8.9], "ωB97M-V": [7.7, 8.4, 8.8, 9.2], "spread": [1.3, 1.1, 0.9, 0.8]}, "desorption_of_its_by_product": {"log10_prefactor_per_second_at_250_C": 15.1, "arrhenius_activation_energy_eV_at_250_C": {"r²SCAN+rVV10": 0.29, "rev-vdW-DF2": 0.24, "optB88-vdW": 0.28, "HSE06-D3(BJ)": 0.23, "ωB97M-V": 0.23}, "log10_rate_constant_per_second": {"r²SCAN+rVV10": [11.7, 12.3, 12.8, 13.1], "rev-vdW-DF2": [12.2, 12.8, "at once", "at once"], "optB88-vdW": [11.7, 12.3, 12.8, 13.1], "HSE06-D3(BJ)": [12.3, 12.9, "at once", "at once"], "ωB97M-V": [12.3, 12.8, "at once", "at once"], "spread": [0.6, 0.6, null, null]}}, "log10_chance_that_a_colliding_molecule_reacts_before_it_leaves": {"r²SCAN+rVV10": [-13.9, -12.2, -11.1, -10.3], "rev-vdW-DF2": [-14.4, -12.6, -11.4, -10.6], "optB88-vdW": [-13.2, -11.7, -10.6, -9.9], "HSE06-D3(BJ)": [-13.9, -12.2, -11.1, -10.3], "ωB97M-V": [-14.1, -12.4, -11.3, -10.4], "spread": [1.2, 0.9, 0.8, 0.7]}, "log10_rate_per_site_per_second_if_it_were_the_only_reaction": {"r²SCAN+rVV10": [-9.4, -7.9, -6.8, -5.9], "rev-vdW-DF2": [-9.9, -8.3, -7.1, -6.2], "optB88-vdW": [-8.7, -7.3, -6.3, -5.5], "HSE06-D3(BJ)": [-9.4, -7.9, -6.8, -6.0], "ωB97M-V": [-9.7, -8.0, -6.9, -6.1], "spread": [1.2, 1.0, 0.8, 0.7]}}, {"equation": "aniline → NHPh* + H*, by N–H scission, opening one of the face's Si–O bonds", "note": "By r²SCAN+rVV10 at 150 °C its product mostly falls back, so its rate rests on the assumed further step, and would be higher if that is quicker.", "vibrations": "calculated and estimated", "over_its_transition_state_from_the_bound_molecule": {"log10_prefactor_per_second_at_250_C": 11.7, "log10_rate_constant_per_second": {"r²SCAN+rVV10": [-4.5, -1.4, 0.7, 2.2], "rev-vdW-DF2": [-2.5, 0.2, 2.1, 3.4], "optB88-vdW": [-3.5, -0.6, 1.4, 2.8], "HSE06-D3(BJ)": [-4.1, -1.1, 0.9, 2.4], "ωB97M-V": [-4.7, -1.6, 0.6, 2.1], "spread": [2.2, 1.8, 1.5, 1.3]}}, "log10_rate_per_site_per_second_if_it_were_the_only_reaction": {"r²SCAN+rVV10": [-11.3, -11.9, -12.2, -12.5], "rev-vdW-DF2": [-11.7, -12.2, -12.5, -12.7], "optB88-vdW": [-9.1, -10.0, -10.7, -11.2], "HSE06-D3(BJ)": [-9.7, -10.5, -11.1, -11.5], "ωB97M-V": [-10.2, -10.9, -11.5, -11.8], "spread": [2.6, 2.2, 1.8, 1.5]}}]}, "notes_on_the_results": {"doubts": ["This is one patch of 1.5 nm² of one glass, whose sites differ from each other and from other patches'. It has strained small rings, and hollows about 5 Å deep. Its highest filled level lies at its back."]}, "run_times": ["placing of the adsorbate's starts, by geometry alone: 3 s on 4 vCPUs (Intel Xeon).", "relaxations with a learned potential, and not DFT, 2 runs (109 atoms): 2 to 59 s each on one shared H100.", "anneals by molecular dynamics, and relaxations with a learned potential, and not DFT, 3 runs (107 to 109 atoms): 34 to 52 s each on one shared H100.", "search for poses with the learned potential PET-MAD-S 1.6.0 and D3 (109 atoms): 1,122 s on 16 vCPUs (Intel Xeon).", "r²SCAN+rVV10 relaxation, with the learned potential PET-MAD choosing the steps, 13 runs (95 to 109 atoms): 42 to 110 s each on 16 vCPUs (AMD EPYC, Intel Xeon).", "r²SCAN+rVV10 single point, with a search for lower electronic states, 16 runs (95 to 109 atoms): 46 to 335 s each on 16 vCPUs (AMD EPYC, Intel Xeon).", "r²SCAN+rVV10 relaxation of a molecule in the DFT code, with the learned potential PET-MAD choosing the steps, 2 runs (2 to 14 atoms): 22 to 55 s each on 8 vCPUs (AMD EPYC, Intel Xeon).", "r²SCAN+rVV10 single point of a molecule in the DFT code, with a search for lower electronic states, 2 runs (2 to 14 atoms): 61 to 82 s each on 8 vCPUs (AMD EPYC, Intel Xeon).", "search for the step's paths with the learned potential PET-MAD and D3(BJ), 2 runs (109 atoms): 3,001 to 6,600 s each on 16 vCPUs (AMD EPYC).", "first guesses at the step's saddles with the learned potential PET-MAD and D3(BJ), 2 runs (109 atoms): 302 to 418 s each on 16 vCPUs (AMD EPYC, Intel Xeon).", "searches for saddles and their ends with a learned potential, and not DFT, 6 runs (109 atoms): 27 to 294 s each on one shared H100.", "turning groups about their bonds, with no energies, 2 runs: 3 to 4 s each on 4 vCPUs (AMD EPYC).", "checks of the proposed structures with the learned potential PET-MAD and D3(BJ), 2 runs (109 atoms): 384 to 779 s each on 8 vCPUs (AMD EPYC).", "r²SCAN+rVV10 search for saddles and their ends in the DFT code, with the learned potential PET-MAD choosing the steps, 2 runs (109 atoms): 423 to 2,891 s each on 32 vCPUs (AMD EPYC, Intel Xeon).", "rev-vdW-DF2 single point of a molecule in the DFT code, with a search for lower electronic states, 2 runs (2 to 14 atoms): 47 to 50 s each on 8 vCPUs (Intel Xeon).", "optB88-vdW single point of a molecule in the DFT code, with a search for lower electronic states, 2 runs (2 to 14 atoms): 13 to 49 s each on 8 vCPUs (AMD EPYC, Intel Xeon).", "HSE06-D3(BJ) single point of a molecule in the DFT code, with a search for lower electronic states, 2 runs (2 to 14 atoms): 60 to 166 s each on 8 vCPUs (Intel Xeon).", "ωB97M-V single point of a molecule in the DFT code, with a search for lower electronic states, 2 runs (2 to 14 atoms): 148 to 341 s each on 8 vCPUs (Intel Xeon).", "rev-vdW-DF2 single point, with a search for lower electronic states, 3 runs (95 to 109 atoms): 43 to 90 s each on 16 vCPUs (AMD EPYC, Intel Xeon).", "optB88-vdW single point, with a search for lower electronic states, 3 runs (95 to 109 atoms): 38 to 62 s each on 16 vCPUs (AMD EPYC, Intel Xeon).", "HSE06-D3(BJ) single point, with a search for lower electronic states, 3 runs (95 to 109 atoms): 239 to 633 s each on 16 vCPUs (AMD EPYC, Intel Xeon).", "ωB97M-V single point, with a search for lower electronic states, 3 runs (95 to 109 atoms): 359 to 525 s each on 16 vCPUs (AMD EPYC).", "rev-vdW-DF2 single points on 3 structures in the DFT code, with a search for lower electronic states (109 atoms): 242 s on 16 vCPUs (Intel Xeon).", "optB88-vdW single points on 3 structures in the DFT code, with a search for lower electronic states (109 atoms): 413 s on 16 vCPUs (Intel Xeon).", "HSE06-D3(BJ) single points on 3 structures in the DFT code, with a search for lower electronic states (109 atoms): 743 s on 16 vCPUs (Intel Xeon).", "ωB97M-V single points on 3 structures in the DFT code, with a search for lower electronic states (109 atoms): 1,581 s on 16 vCPUs (AMD EPYC).", "rev-vdW-DF2 single points on 5 structures in the DFT code, with a search for lower electronic states (109 atoms): 487 s on 16 vCPUs (Intel Xeon).", "optB88-vdW single points on 5 structures in the DFT code, with a search for lower electronic states (109 atoms): 276 s on 16 vCPUs (Intel Xeon).", "HSE06-D3(BJ) single points on 5 structures in the DFT code, with a search for lower electronic states (109 atoms): 1,223 s on 16 vCPUs (Intel Xeon).", "ωB97M-V single points on 5 structures in the DFT code, with a search for lower electronic states (109 atoms): 2,493 s on 16 vCPUs (AMD EPYC).", "r²SCAN+rVV10 force constants by finite differences in the DFT code, 8 runs (95 to 109 atoms): 224 to 1,666 s each on 16 vCPUs (AMD EPYC, Intel Xeon).", "r²SCAN+rVV10 force constants by finite differences in the DFT code, 2 runs (2 to 14 atoms): 106 to 980 s each on 8 vCPUs (Intel Xeon)."]}